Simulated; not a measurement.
{"formula": "AsS", "space_group": "Pbcn", "property": "orbital make-up of the electronic states", "method": {"name": "r²SCAN+rVV10, with Löwdin's projections of the states", "program": "our DFT code", "known_error": "In our tests on 61 crystals, our DFT code and VASP agreed within 0.05 eV on a centre and 1 point on a share nine times in ten, but another choice of orbitals often changes a share by 10 to 60% of itself, and typically moves a centre by 0.1 eV, or by 0.3 for an early metal's d and 0.7 for a metal's p."}, "notes": ["Our DFT code projects the states on free atoms' orbitals, made orthogonal by Löwdin's method, and our own script averages over energy, so counts and shares are approximate.", "A shell's centre is the mean energy of the middle 80% of its filled states, over all its element's atoms, and its marks are the means around their 10% and 90% points. Its count includes its share of the bonds, so a formally empty shell has one too.", "Energies are from the valence-band top, and states are counted down to −17 eV. A shell may have gaps between its marks, so its centre is a mean and needn't be a level. Weight in a distant band can pull a mark far out, and the centre too.", "The shares of the highest filled and the lowest empty state are means over any states that are degenerate with them. Those within 0.3 eV can differ, since a flatter band nearby can outweigh that state.", "The rest of the states lies in shells that aren't named, such as most elements' outer s, or in no orbital, as between the atoms."], "caution": "The crystal's structure or ground state is in some doubt; see the notes after the results.", "structure": {"cell": {"a": 7.481, "b": 10.343, "c": 18.463}, "sites": [["As", "8d", 0.1215, 0.1419, 0.202], ["As", "8d", 0.1283, 0.3723, 0.7936], ["As", "8d", 0.13, 0.0904, 0.9069], ["As", "8d", 0.1363, 0.393, 0.0338], ["S", "8d", 0.1124, 0.3903, 0.5431], ["S", "8d", 0.1161, 0.0672, 0.666], ["S", "8d", 0.1339, 0.1153, 0.4487], ["S", "8d", 0.1354, 0.4175, 0.3257]], "relaxed_in": "r²SCAN+rVV10", "starting_structure": "a calculated one from the Open Quantum Materials Database"}, "values": {"filled_shells": {"As 4s": {"electrons_per_atom": 1.8, "centre_eV": -10.51, "lower_mark_eV": -15.3, "upper_mark_eV": -3.1}, "As 4p": {"electrons_per_atom": 2.9, "centre_eV": null, "lower_mark_eV": null, "upper_mark_eV": -1.2}, "S 3p": {"electrons_per_atom": 4.4, "centre_eV": -3.31, "lower_mark_eV": -7.5, "upper_mark_eV": -1.2}}, "shares_within_0.3_eV_of_the_valence_band_top_percent": {"As 4p": 54, "S 3p": 34, "As 4s": 8, "the rest": 4}, "shares_within_0.3_eV_of_the_conduction_band_bottom_percent": {"As 4p": 51, "S 3p": 27, "As 4s": 9, "the rest": 12}, "shares_of_the_highest_filled_state_percent": {"As 4p": 57, "S 3p": 31, "As 4s": 8, "the rest": 5}, "shares_of_the_lowest_empty_state_percent": {"As 4p": 48, "S 3p": 29, "As 4s": 11, "the rest": 12}}, "ground_state": {"method": "r²SCAN+rVV10", "program": "our DFT code", "energy_above_hull_meV_per_atom": 24, "magnetic_order": "none"}, "notes_on_the_results": {"notes": ["Part of As 4p lies far down, among the s bands, which pull its lower mark down to −11.4 eV, and can pull its centre too, which comes out at −4.25 eV, so neither is given as a value.", "The remaining notes are on the crystal's structure and ground state.", "The crystal lies 24 meV per atom above another structure of this formula, a measured one (COD 4102905) in space group P2_1/c, made of separate As₄S₄ molecules.", "At its size, the gap in r²SCAN+rVV10 is typically 20 to 40% too narrow, by our tests, and can be under half the real one."]}, "run_times": {"this_property": ["Our DFT code, r²SCAN+rVV10 single point with density of states (64 atoms, 36 k-points, 144-point k-mesh for the density of states): 6.8 min on 16 vCPUs (AMD EPYC)."]}}